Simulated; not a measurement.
{"formula": "Sr2CaPt4Sb3", "space_group": "P-4m2", "property": "optical response and colour of a metal", "method": {"name": "r²SCAN", "program": "dft", "known_error": "In our tests on 21 metals, its reflectance near 633 nm missed the measured one by 4 percentage points in the median, but by 19 to 28 in copper, TiN and AuAl₂, and in an earlier test by 38 in VN."}, "notes": ["The spectrum is that of independent particles, without local fields or spin–orbit coupling. The free electrons' damping isn't calculated, but taken as 0.1 eV. The transitions between bands are smeared by 0.1 eV, and their lifetimes, which would smooth peaks and dips, are left out.", "A reflectance is a flat surface's at normal incidence, and the colour is that of its mirror reflection in daylight. They and ε are means over polarisations. The film is free-standing and has that mean ε, and the sunlight is AM1.5G. The sphere is far smaller than the wavelength, and a value for a range is a mean over photon energy.", "The lowest plasmon is taken as the first energy at which ε₁ rises through zero with an ε₂ under 2, or under 5 if that zero is sharp. The strongest peak of energy loss can lie far higher. Over 8 eV ε₁ often grazes zero, so the plasmon can be many eV wide, and another zero could have counted. Its energy hasn't been tested against measurement."], "structure": {"cell": {"a": 4.639, "c": 11.054}, "sites": [["Sr", "2g", 0, 0.5, 0.2702], ["Ca", "1a", 0, 0, 0], ["Pt", "1c", 0.5, 0.5, 0.5], ["Pt", "1d", 0, 0, 0.5], ["Pt", "2g", 0, 0.5, 0.8574], ["Sb", "1b", 0.5, 0.5, 0], ["Sb", "2g", 0, 0.5, 0.6227]], "relaxed_in": "r²SCAN", "starting_structure": "a calculated one from the Alexandria database"}, "values": {"unscreened_plasma_energy_of_free_electrons_eV": 3.63, "least_unscreened_plasma_energy_over_polarisations_eV": 3.48, "polarisation_of_plasmon_and_onset": "none, as they are those of the mean ε", "lowest_plasmon_eV": 13.23, "interband_onset_eV": null, "reflectance_percent": {"450 nm": 38, "550 nm": 46, "633 nm": 50, "650 nm": 50}, "permittivity_at_633_nm": {"ε1": -0.95, "ε2": 10}, "interband_ε2": {"0.5 eV": 35, "0.75 eV": 22, "1 eV": 22, "1.25 eV": 18, "1.5 eV": 14, "2 eV": 9.2, "3 eV": 9.3, "5 eV": 6.1}, "plasmonic_quality_−ε1/ε2_at_633_nm": 0.1, "colour_CIELAB": {"L*": 73, "a*": 3, "b*": 9, "C*": 9}, "sunlight_absorbed_by_an_opaque_piece_percent": 50, "daylight_through_a_10_nm_film_percent": 40, "width_of_hyperbolic_range_eV": 0.0, "absorption_of_a_small_sphere_in_water_um2_per_um3": {"400 to 700 nm": 20, "700 to 1350 nm": 8.1}, "mean_interband_ε2_from_800_to_2500_nm": 21}, "ground_state": {"method": "r²SCAN", "program": "dft", "energy_above_hull_meV_per_atom": 88, "magnetic_order": "none"}, "notes_on_the_results": {"notes": ["The free electrons' plasma energy is 3.63 eV (3.7 across c and 3.5 along c). The mean ε₁ first rises through zero at 1.52 eV, but with an ε₂ of 14 that is too damped to count as a plasmon. The lowest zero that is sharp, or has little loss, is the plasmon at 13.23 eV.", "The mean ε₂ of the transitions between bands is already over 1 at 0.3 eV, the lowest energy that is looked at, so no onset is given. A clear window, in which it stays under 1 just above the plasmon, is looked for only where the plasmon lies under 5 eV.", "At 633 nm, by axis, ε is 5.7 + 10i across c and −14 + 9.6i along c. Depending on the polarisation, it reflects 37% across c and 77% along c, a contrast of 40 points.", "Between 0.5 and 5 eV, a small sphere of it in water absorbs with its most prominent peak at 1.40 eV, where its cross-section for each volume is 10 μm² per μm³ and ε is 1.1 + 9.4i for the polarisation that absorbs most. By 5 eV that cross-section has risen further, to 55. The sphere's plasmon needs ε₁ near −3.5 and a small ε₂.", "From 1.35 eV to 2.49 eV, ε₁ is negative for one polarisation and positive for another, and that is the widest of several such stretches. But to count as hyperbolic it has to be larger in size than ε₂ in both, and no such range is 0.05 eV wide. Within that stretch it comes nearest at 2.04 eV, where ε is 7.0 + 10i across c and −11 + 6.5i along c."]}, "run_times": {"this_property": ["r²SCAN single point with independent-particle optics (10 atoms, 256 k-points, 128-point k-mesh for the optics, 178 bands, k·p interpolation between the k-points): 4.1 min on 4 vCPUs (Intel Xeon)."]}}